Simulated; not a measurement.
{"formula": "SrMgH4", "space_group": "Cmc2_1", "property": "lattice thermal conductivity", "of": {"temperature_K": 300}, "method": {"name": "the phonons' Boltzmann equation with three-phonon, four-phonon and isotope scattering, and wave-like tunnelling between branches, on forces from r²SCAN", "program": "The DFT code, phono3py 4.13 and FourPhonon 1.3, with our own scripts for the force constants", "known_error": "In our test of r²SCAN near 300 K on 7 crystals with such strongly damped phonons, it was typically a factor of 1.4 from the measured value, and mostly too low. None of those was a metal or a magnet, or held hydrogen."}, "notes": ["The crystal is taken as perfectly ordered, and any mixing of its elements on one kind of site, as in a solid solution, would usually lower the conductivity, and greatly if their masses differ widely.", "The conductivity is a mean over directions, for the perfect lattice as it is at 0 K, whether or not that survives to this temperature.", "The force constants were fitted to the forces in 118 randomly displaced supercells, with Born charges found by perturbation theory with r²SCAN.", "The strongest bonds set the cubic forces' share, which says little of a loosely held atom.", "The carriers' medians are weighted by the heat that each mode carries, and that of the free path needn't be the product of the other two. These medians follow whichever modes still carry the heat, so more scattering can raise them.", "The carriers' speed along a direction is only its part that way, and the figures that name no direction are of the mean.", "Branches are counted from the lowest at each wavevector.", "The phonons' mesh has 702 wavevectors, and a listed mode's share of the heat is that of all its equivalent wavevectors together. The modes nearest Γ also stand for the longer waves that the mesh misses, so their shares, and those of the lowest frequencies, depend on the mesh. The four-phonon rates are sampled at random, so the lifetime and share of a mode that is scattered mostly that way can be far off.", "Tunnelling between branches is in the conductivity, and is left out of the shares of the heat and of the medians.", "Hydrogen's zero-point motion is large, and its effect on the force constants is left out. In our test, r²SCAN gave LiH 1.5 times its measured conductivity, and NaH 3 times a pressed pellet's.", "Wavevectors q are in the reciprocal axes of the conventional cell.", "The remaining notes are on the crystal's structure and ground state.", "The gap in r²SCAN is typically 20 to 30% too narrow, by our tests."], "caution": "Some of these results are doubtful; see the notes after them.", "values": {"conductivity_W_per_m_K": 3.5, "conductivity_by_axis_W_per_m_K": {"a": 5.2, "b": 2.2, "c": 3.0}, "isotopically_pure_conductivity_W_per_m_K": 3.5, "conductivity_in_100_nm_grains_W_per_m_K": 2.4, "conductivity_by_axis_within_one_100_nm_grain_W_per_m_K": {"a": 4.0, "b": 1.3, "c": 1.9}, "frequency_below_which_heat_is_carried_in_100_nm_grains_cm-1": {"50%": 87, "90%": 353}, "percent_of_heat_by_the_lowest_three_branches_in_100_nm_grains": 54, "lattice_thermal_diffusivity_mm2_per_s": 2.0, "isochoric_heat_capacity_MJ_per_m3_K": 1.7, "heat_carriers": {"median_free_path_nm": 35, "median_speed_km_per_s": 3.3, "median_lifetime_ps": 9.9, "percent_of_heat_capacity_that_carries_half_the_heat": 0.62}, "heat_carriers_along_the_best_direction": {"median_speed_km_per_s": 2.9, "median_lifetime_ps": 3.0, "percent_of_heat_capacity_that_carries_half_the_heat": 1.7}, "heat_carriers_along_the_worst_direction": {"median_speed_km_per_s": 2.8, "median_lifetime_ps": 17, "percent_of_heat_capacity_that_carries_half_the_heat": 0.09}, "frequency_below_which_heat_is_carried_cm-1": {"50%": 55, "90%": 247}, "percent_of_heat_by_frequency_cm-1": {"0 to 50": 44, "50 to 100": 25, "100 to 150": 10, "150 to 200": 3, "200 to 250": 10, "250 to 300": 2, "300 to 350": 0, "350 to 400": 1, "400 to 450": 1, "over 450": 5}, "percent_of_heat_by_branch": {"1": 11, "2": 35, "3": 22, "4": 2, "5": 5, "6": 4, "7 to 36": 21}, "modes_that_carry_the_most_heat": [{"branch": 2, "at": "q = (0, 1/3, 0)", "equivalent_wavevectors": 2, "frequency_cm-1": 28, "speed_km_per_s": 3.4, "lifetime_ps": 86, "percent_of_heat": 5.3}, {"branch": 3, "at": "q = (0, 0, 1/9)", "equivalent_wavevectors": 2, "frequency_cm-1": 33, "speed_km_per_s": 4.8, "lifetime_ps": 54, "percent_of_heat": 5.2}, {"branch": 2, "at": "q = (1/13, 0, 0)", "equivalent_wavevectors": 2, "frequency_cm-1": 29, "speed_km_per_s": 4.3, "lifetime_ps": 61, "percent_of_heat": 4.4}, {"branch": 2, "at": "q = (0, 0, 1/9)", "equivalent_wavevectors": 2, "frequency_cm-1": 29, "speed_km_per_s": 4.2, "lifetime_ps": 48, "percent_of_heat": 3.6}, {"branch": 2, "at": "q = (0, 1/3, 1/9)", "equivalent_wavevectors": 4, "frequency_cm-1": 40, "speed_km_per_s": 3.7, "lifetime_ps": 31, "percent_of_heat": 3.5}, {"branch": 1, "at": "q = (1/13, 0, 0)", "equivalent_wavevectors": 2, "frequency_cm-1": 23, "speed_km_per_s": 3.3, "lifetime_ps": 66, "percent_of_heat": 2.9}, {"branch": 3, "at": "q = (1/13, 0, 0)", "equivalent_wavevectors": 2, "frequency_cm-1": 40, "speed_km_per_s": 6.0, "lifetime_ps": 20, "percent_of_heat": 2.9}, {"branch": 3, "at": "q = (1/13, 0, 1/9)", "equivalent_wavevectors": 4, "frequency_cm-1": 59, "speed_km_per_s": 5.9, "lifetime_ps": 9.4, "percent_of_heat": 2.4}], "heat_capacity_weighted_anharmonic_linewidth_percent_of_frequency": 6.2, "cubic_forces_at_classical_thermal_displacements_percent_of_harmonic": 20, "four_phonon_percent_of_heat_carrying_phonons_scattering": 17, "tunnelling_percent_of_conductivity": 8}, "structure": {"cell": {"a": 3.956, "b": 13.513, "c": 5.562}, "sites": [["Sr", "4a", 0, 0.1515, 0], ["Mg", "4a", 0, 0.4153, 0.0444], ["H", "4a", 0, 0.0752, 0.5733], ["H", "4a", 0, 0.3, 0.2464], ["H", "4a", 0, 0.3338, 0.7682], ["H", "4a", 0, 0.4616, 0.3858]], "relaxed_in": "r²SCAN", "starting_structure": "a calculated one from the Materials Project"}, "ground_state": {"method": "r²SCAN", "program": "dft", "energy_above_hull_meV_per_atom": 0, "magnetic_order": "none"}, "notes_on_the_results": {"notes": ["The conductivity would be 33% higher without four-phonon scattering, and unchanged in the relaxation-time approximation.", "Our own correction for the longest sound waves, which phono3py's mesh samples poorly, gives 16% of the conductivity.", "The grains' walls are taken to scatter every phonon. The conductivity in grains includes 0.28 W/(m K) of tunnelling, which was calculated again with the walls' scattering added to the modes' widths. The values by axis within one grain include tunnelling.", "Tunnelling isn't calculated again for the mean values without four-phonon scattering and with one isotope of each element, but is held at 0.28 W/(m K).", "By the fitted force constants, the lowest optical mode at Γ is 84 cm⁻¹, moving the atoms mostly along c, with 80% of its kinetic energy on Sr and 16% on Mg; and the lowest mode of the waves that double the cell, at q = (1/2, 1/2, 1/2), is 34 cm⁻¹, with 93% of its kinetic energy on Sr. Under 40 cm⁻¹ the fit can be off by tens of cm⁻¹, and can hide a weak instability. A mode can be low because its atoms are heavy, so these shares needn't show which atom is held most loosely.", "At 300 K its phonons are strongly damped. Heat then also shifts their frequencies, which is left out, and can change the value by a third or more.", "A separate calculation of its harmonic spectrum, by frozen waves, found no imaginary mode at its own wavevectors.", "The remaining notes are on the crystal's structure and ground state.", "Learned potentials relaxed some other structures of this formula and put them higher, and DFT didn't calculate them, so one may still be lower."]}, "run_times": {"this_property": ["Drawing of randomly displaced supercells: 1 s on 4 vCPUs (AMD EPYC).", "r²SCAN single point, 98 runs: from 5 s (36 atoms, 18 k-points) to 18 s (60 atoms, 3×3×3 k-mesh) on 16 vCPUs, summing to 13 min.", "r²SCAN single point, 24 runs: from 8 s (36 atoms, 12 k-points) to 16 s (48 atoms, 2×2×2 k-mesh) on 4 vCPUs (AMD EPYC), summing to 4.6 min.", "r²SCAN DFPT permittivity and Born charges with their ground state (12 atoms, 72 k-points, further k-points of its own for the field's response): 10 s on 16 vCPUs (AMD EPYC).", "phono3py and FourPhonon, phonon Boltzmann transport with three-phonon scattering and randomly sampled four-phonon processes, after a fit of force constants to given forces (12 atoms, 702 three-phonon q-points): 3.2 min on 16 vCPUs (AMD EPYC).", "Together these used 4.7 vCPU-hours."]}}